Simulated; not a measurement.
{"formula": "La3NiIr2Zn3", "space_group": "P-62m", "property": "surface energy and work function", "of": {"face": "(0 0 0 1)", "terminations": ["Ir2Zn3, with La3Ni at 1.99 Å beneath it as cut", "La3Ni, with Ir2Zn3 at 1.99 Å beneath it as cut"]}, "method": {"name": "r²SCAN on a slab", "program": "dft", "known_error": "In our r²SCAN tests, work functions were 0.2 eV too low on average and up to 0.7 (37 faces of 16 crystals), and five elements' mean surface energies within 21% of measurement; compounds' are untested."}, "notes": ["The slab has no spin, so any moment that Ni would take up at the face is left out.", "The surface stress is rough: in our test on one face of a metal, it went from 0.8 to 1.9 N/m with the mesh and the thickness.", "The cut breaks 19.4 La–Zn (3.30 to 3.31 Å), 12.9 La–Ir (2.96 Å) and 6.5 Ni–Zn (2.56 Å) bonds per nm², for the two new faces together.", "The slab's two sides differ, so its energy and stress are their means, and any pair of numbers is in the order of the terminations.", "The slab is bare and stoichiometric. A learned potential (PET-OMat) chose its cut and starting positions, from which r²SCAN relaxed it, with its middle held. A reconstruction may have been missed, and no other thickness was tried.", "The values leave out spin–orbit coupling."], "values": {"mean_surface_energy_J_per_m2": 1.36, "work_function_eV": [4.3, 2.74], "mean_tensile_surface_stress_averaged_over_directions_N_per_m": 1.2, "outer_atoms_move_out_from_slab_middle_A": [{"Ir": -0.11, "Zn": -0.03}, {"La": -0.05, "Ni": -0.38}]}, "structure": {"cell": {"a": 7.319, "c": 3.975}, "sites": [["La", "3f", 0.4181, 0, 0], ["Ni", "1a", 0, 0, 0], ["Ir", "2d", "1/3", "2/3", 0.5], ["Zn", "3g", 0.7785, 0, 0.5]], "relaxed_in": "r²SCAN", "starting_structure": "a calculated one from the Open Quantum Materials Database", "slab": {"atoms": 27, "thickness_A": 11.9, "surface_cell": {"a": 7.32, "b": 7.32, "gamma": 120.0}}}, "ground_state": {"method": "r²SCAN", "program": "dft", "energy_above_hull_meV_per_atom": 15, "magnetic_order": "none"}, "run_times": {"this_property": ["The learned potential PET-OMat, first guess at the structure, which DFT may not use (9 atoms): 9 s on 4 vCPUs (AMD EPYC).", "The learned potential PET-OMat, screening and relaxations of candidate slabs, 4 runs (at most 112 atoms): from 20 s (1 face) to 4.0 min (10 faces) on 16 vCPUs (AMD EPYC), summing to 6.0 min.", "r²SCAN relaxation in a fixed cell, 5 runs (cell with vacuum): from 16 s (27 atoms, 25 k-points, 5 steps) to 5.8 min (54 atoms, 20 k-points, 9 steps) on 16 vCPUs, summing to 9.5 min.", "r²SCAN single point, 7 runs: from 17 s (27 atoms, 64 k-points, cell with vacuum) to 3.0 min (36 atoms, 56 k-points, cell with vacuum) on 16 vCPUs, summing to 8.4 min.", "r²SCAN single point, 3 runs (9 atoms): from 49 s (1,088 k-points) to 3.1 min (1,260 k-points) on 4 vCPUs (Intel Xeon), summing to 6.9 min.", "Together these used 6.9 vCPU-hours.", "These runs were for 5 cuts of its faces together."]}}